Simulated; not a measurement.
{"formula": "CrSnSbO6", "space_group": "P-31c", "property": "magnetocrystalline anisotropy and orbital moments", "method": {"name": "r²SCAN with spin–orbit coupling, in the projected form, by second variation", "program": "dft", "known_error": "On insulators with first-row d³ or high-spin d⁵ ions in our tests, it missed the measured anisotropy by up to 0.35 meV per magnetic atom. On eight of those in the DFT code, second variation missed by up to 0.13 meV, which was half of that crystal's measured value, and gave the wrong sign for one with a tiny anisotropy. r²SCAN has no unique form for spins that can tilt. On 60 random magnets with small cells, in the DFT code but with older PAW data and coarser k-meshes, the spin–orbit part in its multicollinear form, which we trust less, differed from the projected form's by a median of 21%, and had the other sign for 6. In the projected form, second variation came within 10% of self-consistent runs for 56 of the 58 of those that had both."}, "notes": ["These values belong to the calculated collinear order, which may well not be the real one, and another order would have others.", "Spin–orbit coupling is added to the collinear state by second variation. In r²SCAN the spin moments within atomic spheres are Cr ±2.39 μB. This calculation leaves out the U, so its moments and gap differ from the ground state's. Without spin–orbit coupling, and on a rough k-mesh, the gap is about 1.4 eV.", "The anisotropy is for 0 K, and includes the dipolar energy. We haven't tested the orbital moments against measurements.", "The remaining notes are on the crystal's structure and ground state.", "In our tests on oxides, the gap in r²SCAN with a U missed measured ones by 0.5 eV on average, and was about as often too wide as too narrow.", "r²SCAN+U can choose the wrong magnetic order, or give one to a crystal that really has none."], "structure": {"cell": {"a": 5.083, "c": 8.888}, "sites": [["Cr", "2c", "1/3", "2/3", 0.25], ["Sn", "2b", 0, 0, 0], ["Sb", "2d", "2/3", "1/3", 0.25], ["O", "12i", 0, 0.3425, 0.6302]], "relaxed_in": "r²SCAN+U (U = 1 eV on Cr)", "starting_structure": "a calculated one from the Alexandria database"}, "values": {"anisotropy_constant_MJ_per_m3": 0.056, "anisotropy_energy_meV_per_magnetic_atom": 0.035, "easy_axis": "[−0.04 0 1]", "hard_axis": "[120]", "direction_is_clear_of_the_known_error": false, "orbital_moments_μB": {"spins along [−0.04 0 1]": {"Cr": -0.025}, "spins along [1 0 0.01]": {"Cr": -0.024}}}, "ground_state": {"method": "r²SCAN+U", "program": "dft", "energy_above_hull_meV_per_atom": 56, "magnetic_order": "antiferromagnetic"}, "notes_on_the_results": {"notes": ["In the calculated order, spins are opposed in 2/3 of the Cr–Cr pairs at 5.08 Å and in 1/3 at 5.33 Å. The real crystal's pattern can be another.", "The easiest direction comes out as [−0.04 0 1]. Spins along [1 0 0.01] cost 0.0346 meV per magnetic atom more, and along [120], the hardest, 0.0570. The barrier between the first two is K = 0.056 MJ/m³. K is less than semilocal functionals usually miss by in an insulator, so which direction is easier isn't settled. The order has less symmetry than the crystal, and this is for the domain whose spins are reversed by the shortest step along [110] and kept by that along a.", "In meV per magnetic atom, the energy along [1 0 0.01] less that along [−0.04 0 1] is made of +0.0381 from spin–orbit coupling in second variation and −0.0035 from the dipolar fields between the atoms (without a sample's shape). Half the change in each element's spin–orbit energy is Cr +0.0368, Sn −0.0044, Sb +0.0046, O +0.0013. That splits what two elements cause together equally between them, and would add up to the first part if second order were exact.", "Orbital moments are means over a site's atoms, projected on orthogonalised (Löwdin) atomic orbitals, in second variation, and positive where parallel to the atom's spin.", "The dipolar part is summed over the spin density of the run without spin–orbit coupling. It leaves out each atom's field on itself, taking an atom to be all the points that lie nearest to it. With touching spheres as the atoms, it would be +0.0003 meV per magnetic atom, in place of −0.0035.", "In its projected form, r²SCAN sees the spin density only along the direction that is being tested, so a tilt of the spins away from that direction has no exchange field.", "The finest k-mesh has 192 points, with a smearing of 0.05 eV. The directions are compared by their free energies at that smearing. The PAW data and the cutoff, of 594 eV, are the defaults of the DFT code.", "The remaining notes are on the crystal's structure and ground state.", "The crystal lies 56 meV per atom above another structure of this formula, one from the Materials Project in space group P4_2nm."]}, "run_times": {"this_property": ["r²SCAN single point (36 atoms, 24 k-points, spin-polarised): 12 s on 8 vCPUs (Intel Xeon).", "NumPy and SciPy, dipolar sum over the spin density: 12 s on 8 vCPUs (Intel Xeon).", "r²SCAN single point with force-theorem magnetic anisotropy, continued from the converged state, 2 runs (36 atoms, 24 k-points, spin-polarised): 53 s and 2.9 min (192-point k-mesh for the non-self-consistent bands) on 8 vCPUs (Intel Xeon).", "Together these used 33 vCPU-minutes."]}}